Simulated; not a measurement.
{"formula": "C5H7BClNO2", "space_group": "Pc", "property": "spin–orbit splittings at the band edges", "method": {"name": "r²SCAN with spin–orbit coupling", "program": "dft", "known_error": "In our tests on 11 semiconductors with no atom heavier than tellurium, r²SCAN's split-off energies were typically 5% under the measured ones (in Carrier and Wei, arXiv:cond-mat/0403409), while its gaps are usually too narrow, and its spin splittings have had only one test against measurement (Sakano et al., arXiv:1205.3005)."}, "notes": ["The bands, and so the gap, were made self-consistent with spin–orbit coupling, with no atom moved.", "Coordinates of k are in the reciprocal axes of the conventional cell.", "The remaining notes are on the crystal's structure and ground state.", "In a crystal of molecules, the gap in r²SCAN+rVV10 was typically 35 to 45% narrower than by G₀W₀ in our tests."], "values": {"r²SCAN_gap_without_the_coupling_eV": 3.61, "r²SCAN_gap_with_the_coupling_eV": 3.6, "valence_top_at": "near k = (0.5, 0.17, 0)", "conduction_bottom_at": "zone-boundary point k = (0.5, 0, 0)", "valence_spin_splitting_meV": 7, "conduction_spin_splitting_meV": 0, "conduction_spin_splitting_coefficient_α_eV_Å": "under 0.05"}, "structure": {"cell": {"a": 6.199, "b": 5.184, "c": 10.989, "beta": 106.03}, "sites": [["C", "2a", 0, 0.0094, 0], ["C", "2a", 0.0187, 0.1424, 0.398], ["C", "2a", 0.6798, 0.2485, 0.5074], ["C", "2a", 0.8254, 0.0481, 0.5536], ["C", "2a", 0.8687, 0.3401, 0.3541], ["H", "2a", 0.1476, 0.1089, 0.3502], ["H", "2a", 0.2227, 0.531, 0.175], ["H", "2a", 0.3514, 0.2144, 0.9307], ["H", "2a", 0.5434, 0.3038, 0.5456], ["H", "2a", 0.597, 0.5377, 0.372], ["H", "2a", 0.8003, 0.0634, 0.1317], ["H", "2a", 0.8734, 0.4626, 0.2751], ["B", "2a", 0.1659, 0.2414, 0.0539], ["O", "2a", 0.1183, 0.3863, 0.146], ["O", "2a", 0.3387, 0.3069, 0.006], ["N", "2a", 0.7062, 0.3878, 0.4099], ["Cl", "2a", 0.4365, 0.1615, 0.7559]], "relaxed_in": "r²SCAN+rVV10", "starting_structure": "a measured one from the Crystallography Open Database"}, "ground_state": {"method": "r²SCAN+rVV10", "program": "dft", "energy_above_hull_meV_per_atom": 205, "magnetic_order": "none"}, "notes_on_the_results": {"notes": ["Without the coupling, neither edge is a threefold level that lies clear of the other bands, so no split-off energy is given.", "Spins at the valence edge: the band's two branches lie 7.1 meV apart. The edge is a valley away from the k-points at which time reversal makes them meet, so it has no linear coefficient.", "Spins at the conduction edge: the band's two branches lie within 1 meV of each other. Near the zone-boundary point k = (0.5, 0, 0) they have no splitting that is linear in k, or one with a coefficient under 0.05 eV Å.", "The remaining notes are on the crystal's structure and ground state.", "Its volume ends 6% smaller than in the measured structure from which it began. The calculation leaves out thermal and zero-point expansion."]}, "run_times": {"this_property": ["r²SCAN single point (34 atoms, 32 k-points): 15 s on 4 vCPUs (Intel Xeon).", "r²SCAN single point (34 atoms, 120 k-points): 18 s on 16 vCPUs (Intel Xeon).", "r²SCAN single point with band energies, 3 runs (34 atoms, 32 k-points): from 12 s (bands at 25 k-points) to 32 s (bands at 86 k-points) on 16 vCPUs (Intel Xeon), summing to 61 s.", "r²SCAN+SOC single point with band energies (34 atoms, 32 k-points, with a search for the band edges over many further k-points): 76 s on 16 vCPUs (Intel Xeon).", "Together these used 42 vCPU-minutes."]}}